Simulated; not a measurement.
{"formula": "Ga", "space_group": "Cmcm", "property": "relaxed structure and formation energy", "method": {"name": "r²SCAN", "program": "dft", "known_error": "On elements in our tests, it missed measured volumes by 1.5% on average. Its competing phases and elements may have used one too. Put on one zero, their energies agreed within 0.13 meV per atom in nine of ten, but about one magnetic run in fifty ended in another state."}, "notes": ["A learned potential took the relaxation's first steps, and DFT finished it. No distortion of lower symmetry was looked for, except any that an order of spins or orbitals brings, so the crystal may be unstable against one.", "The hull is built from a list of measured and predicted phases of these elements, in the same method. Most of those were relaxed by a learned potential and then loosely by DFT, which in a few left the potential's cell as it was.", "The states at the Fermi level are averaged over about 0.1 eV."], "values": {"formation_energy_eV_per_atom": 0.081, "energy_above_hull_meV_per_atom": 81, "cohesive_energy_eV_per_atom": 2.76, "band_gap_eV": 0.0, "states_at_fermi_level_per_eV_per_atom": 0.31, "unenhanced_sommerfeld_coefficient_mJ_per_K2_per_mol_of_atoms": 0.73, "density_g_per_cm3": 6.38, "volume_Å3_per_atom": 18.13, "magnetic_order": "none", "dimensions_of_bonding": 3, "is_polar": false, "nearest_neighbours_Å": {"Ga–Ga": 2.7}, "neighbours": {"Ga": "8 Ga (2 at 2.70, 2 at 2.74 and 4 at 2.84 Å)"}}, "measured": ["Measured at 248 K, in space group C2/c: a = 2.766 Å, b = 8.053 Å, c = 3.332 Å and β = 92.02° (Bosio et al., Acta Crystallographica B, 1969; COD 9011089). The relaxed volume is 2.2% smaller. The relaxed crystal is more symmetric than the measured one: its cell's shape differs by strains of up to 2.3%, and its atoms are displaced by up to 0.02 Å.", "The measured melting point is 257 K, from the heat capacity, for the crystal whose published structure has space group C2/c (Campanini et al., arXiv:1803.06743, 2018).", "The measured electron–phonon coupling is 0.97, by tunnelling, for the crystal whose published structure has space group C2/c (quoted by Quan et al., arXiv:2104.10143, 2021).", "The measured superconducting critical temperature is 6.04 K, from the heat capacity, on a sample frozen from supercooled liquid, for the crystal whose published structure has space group C2/c (Campanini et al., arXiv:1803.06743, 2018).", "The measured Sommerfeld coefficient is 1.53 mJ/K² per mole of formula units, at a low temperature, from the heat capacity, on a sample frozen from supercooled liquid, for the crystal whose published structure has space group C2/c (Campanini et al., arXiv:1803.06743, 2018).", "Measured on Ga (orthorhombic, Cmce): Sommerfeld coefficient 0.6 mJ/(K²·mol of atoms).", "Measured on Ga (Cmce): Sommerfeld coefficient 0.598 mJ/(K²·mol of atoms).", "Measured on Ga (Cmce): Sommerfeld coefficient 0.63 mJ/(K²·mol of atoms) (low-temperature specific heat).", "Measured on Ga (phase not stated): band gap 0 eV (a metal, no gap).", "Measured on Ga (pseudotetragonal, Cmce): cohesive energy 64.9 kcal/mol (heat of sublimation).", "Measured on Ga (Cmce): cohesive energy 2.87 eV per atom (heat of atomization).", "Measured on Ga (Cmce): cohesive energy 2.78 eV per atom.", "Measured on Ga (Cmce): density 5.94 g/cm³ (printed as specific gravity).", "Measured on Ga (orthorhombic, A11, Cmce): density 5.907 g/cm³.", "Measured on Ga (face-centred orthorhombic, Cmce): density 5.91 g/cm³ (293 K).", "Measured: volume 18.68 Å³/atom (257 K, diffraction)."], "structure": {"cell": {"a": 2.737, "b": 7.925, "c": 3.344}, "sites": [["Ga", "4c", 0, 0.1338, 0.25]], "relaxed_in": "r²SCAN", "before_relaxation": {"source": "a calculated one from the Materials Project", "space_group": "Cmcm", "cell": {"a": 2.778, "b": 7.981, "c": 3.282}, "sites": [["Ga", "4c", 0, 0.1351, 0.25]]}}, "notes_on_the_results": {"notes": ["The formation energy is relative to α-Ga.", "Another structure of this formula, a measured one (COD 9008085) in space group Cmce, lies 80 meV per atom below the crystal. That structure has a formation energy of 0.001 eV per atom and 19.2 Å³ per atom, and is listed with 4 atoms in its primitive cell. On its own mesh of k-points, that structure's gap is zero in r²SCAN.", "No moments survive from a start with parallel spins."]}, "run_times": {"relaxation_and_ground_state": ["The learned potential PET-MAD, first guess at the structure, which DFT may not use (2 atoms): 10 s on 4 vCPUs (Intel Xeon).", "r²SCAN single point (2 atoms, 240 k-points, spin-polarised): 5 s on 4 vCPUs (AMD EPYC).", "r²SCAN relaxation (2 atoms, 2,700 k-points, 9 steps): 18 s on 4 vCPUs (AMD EPYC).", "r²SCAN relaxation (2 atoms, 5,832 k-points, 7 steps): 16 s on 16 vCPUs (AMD EPYC).", "r²SCAN single point with band energies (2 atoms, 1,200 k-points, bands at 863 k-points): 9 s on 4 vCPUs (AMD EPYC).", "Together these used 7.1 vCPU-minutes."]}}